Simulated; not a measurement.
{"formula": "Hf(HPO4)2·H2O", "space_group": "P2_1/c", "property": "spin–orbit splittings at the band edges", "method": {"name": "r²SCAN with spin–orbit coupling", "program": "dft", "known_error": "In our tests on 11 semiconductors with no atom heavier than tellurium, r²SCAN's split-off energies were typically 5% under the measured ones (in Carrier and Wei, arXiv:cond-mat/0403409), while its gaps are usually too narrow, and its spin splittings have had only one test against measurement (Sakano et al., arXiv:1205.3005)."}, "notes": ["The bands, and so the gap, were made self-consistent with spin–orbit coupling, with no atom moved.", "The crystal has an inversion, which with time reversal keeps every level twofold, so no band's spins are split.", "Coordinates of k are in the reciprocal axes of the conventional cell.", "The remaining notes are on the crystal's structure and ground state.", "The gap in r²SCAN+rVV10 is typically 20 to 30% too narrow, by our tests."], "structure": {"cell": {"a": 8.872, "b": 5.125, "c": 16.065, "beta": 111.76}, "sites": [["Hf", "4e", 0.2412, 0.2498, 0.4892], ["H", "4e", 0.16, 0.1012, 0.2437], ["H", "4e", 0.2073, 0.6189, 0.2508], ["H", "4e", 0.3251, 0.77, 0.3305], ["H", "4e", 0.4286, 0.7416, 0.7302], ["P", "4e", -0.0057, 0.7502, 0.3845], ["P", "4e", 0.4779, 0.757, 0.6074], ["O", "4e", 0.0476, 0.0296, 0.9112], ["O", "4e", 0.0933, 0.2416, 0.7207], ["O", "4e", 0.1243, 0.1554, 0.5737], ["O", "4e", 0.138, 0.5642, 0.9068], ["O", "4e", 0.2719, 0.722, 0.7658], ["O", "4e", 0.3336, 0.5785, 0.5622], ["O", "4e", 0.3704, 0.1668, 0.908], ["O", "4e", 0.437, 0.0377, 0.5737], ["O", "4e", 0.4769, 0.2459, 0.7893]], "relaxed_in": "r²SCAN+rVV10", "starting_structure": "a calculated one from the Materials Project"}, "values": {"r²SCAN_gap_without_the_coupling_eV": 6.36, "r²SCAN_gap_with_the_coupling_eV": 6.3, "valence_top_at": "Γ", "conduction_bottom_at": "near k = (0.5, 0.5, −0.17)", "valence_spin_splitting_meV": 0, "valence_spin_splitting_coefficient_α_eV_Å": 0, "conduction_spin_splitting_meV": 0, "conduction_spin_splitting_coefficient_α_eV_Å": 0}, "ground_state": {"method": "r²SCAN+rVV10", "program": "dft", "energy_above_hull_meV_per_atom": 0, "magnetic_order": "none"}, "notes_on_the_results": {"notes": ["Without the coupling, neither edge is a threefold level that lies clear of the other bands, so no split-off energy is given."]}, "run_times": {"this_property": ["r²SCAN single point, 2 runs (64 atoms): 12 s (18 k-points) and 21 s (60 k-points) on 16 vCPUs (AMD EPYC).", "r²SCAN single point with band energies, 2 runs (64 atoms, 18 k-points): 20 s (bands at 43 k-points) and 25 s (bands at 21 k-points) on 16 vCPUs (AMD EPYC).", "r²SCAN+SOC single point with band energies (64 atoms, 18 k-points, with a search for the band edges over many further k-points): 52 s on 16 vCPUs (AMD EPYC).", "Together these used 35 vCPU-minutes."]}}